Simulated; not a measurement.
{"formula": "TiRuRhIr", "space_group": "Pmmm", "property": "optical response and colour of a metal", "method": {"name": "r²SCAN", "program": "dft", "known_error": "In our tests on 21 metals, its reflectance near 633 nm missed the measured one by 4 percentage points in the median, but by 19 to 28 in copper, TiN and AuAl₂, and in an earlier test by 38 in VN."}, "notes": ["The spectrum is that of independent particles, without local fields or spin–orbit coupling. The free electrons' damping isn't calculated, but taken as 0.1 eV. The transitions between bands are smeared by 0.1 eV, and their lifetimes, which would smooth peaks and dips, are left out.", "A reflectance is a flat surface's at normal incidence, and the colour is that of its mirror reflection in daylight. They and ε are means over polarisations. The film is free-standing and has that mean ε, and the sunlight is AM1.5G. The sphere is far smaller than the wavelength, and a value for a range is a mean over photon energy. The dip is the lowest clear local minimum from 390 to 750 nm, and its place is only rough.", "The lowest plasmon is taken as the first energy at which ε₁ rises through zero with an ε₂ under 2, or under 5 if that zero is sharp. The strongest peak of energy loss can lie far higher. Over 8 eV ε₁ often grazes zero, so the plasmon can be many eV wide, and another zero could have counted. Its energy hasn't been tested against measurement."], "values": {"unscreened_plasma_energy_of_free_electrons_eV": 6.72, "least_unscreened_plasma_energy_over_polarisations_eV": 6.34, "polarisation_of_plasmon_and_onset": "none, as they are those of the mean ε", "lowest_plasmon_eV": 12.01, "interband_onset_eV": null, "reflectance_percent": {"450 nm": 68, "550 nm": 64, "633 nm": 61, "650 nm": 61}, "permittivity_at_633_nm": {"ε1": 4.5, "ε2": 38}, "dip_in_reflectance": {"wavelength_nm": 720, "reflectance_percent": 60}, "interband_ε2": {"0.5 eV": 65, "0.75 eV": 45, "1 eV": 44, "1.25 eV": 43, "1.5 eV": 32, "2 eV": 37, "3 eV": 31, "5 eV": 8.6}, "colour_CIELAB": {"L*": 84, "a*": -1, "b*": -3, "C*": 4}, "sunlight_absorbed_by_an_opaque_piece_percent": 32, "daylight_through_a_10_nm_film_percent": 9, "width_of_hyperbolic_range_eV": 0.0, "absorption_of_a_small_sphere_in_water_um2_per_um3": {"400 to 700 nm": 6.8, "700 to 1350 nm": 3.6}, "mean_interband_ε2_from_800_to_2500_nm": 44}, "structure": {"cell": {"a": 3.811, "b": 3.831, "c": 3.856}, "sites": [["Ti", "1a", 0, 0, 0], ["Ru", "1g", 0, 0.5, 0.5], ["Rh", "1f", 0.5, 0.5, 0], ["Ir", "1d", 0.5, 0, 0.5]], "relaxed_in": "r²SCAN", "starting_structure": "a calculated one from the Alexandria database"}, "ground_state": {"method": "r²SCAN", "program": "dft", "energy_above_hull_meV_per_atom": 65, "magnetic_order": "none"}, "notes_on_the_results": {"notes": ["The free electrons' plasma energy is 6.72 eV (6.9 along a, 6.9 along b and 6.3 along c). The mean ε₁ first rises through zero at 1.58 eV, but with an ε₂ of 33 that is too damped to count as a plasmon. The lowest zero that is sharp, or has little loss, is the plasmon at 12.01 eV.", "Up to 8 eV, the mean ε₂ of the transitions between bands has a local peak of 42 at 2.3 eV. It is already over 1 at 0.3 eV, the lowest energy that is looked at, so no onset is given. A clear window, in which it stays under 1 just above the plasmon, is looked for only where the plasmon lies under 5 eV.", "At 633 nm, depending on the polarisation, it reflects 56% along a, 62% along b and 65% along c, a contrast of 9 points.", "The absorption of a small sphere of it in water has no strong, clear peak between 0.5 and 5 eV, but rises to 48 μm² per μm³ by 5 eV. The sphere's plasmon needs ε₁ near −3.5 and a small ε₂.", "From 1.07 eV to 1.67 eV, ε₁ is negative for one polarisation and positive for another, and that is the widest of several such stretches. But to count as hyperbolic it has to be larger in size than ε₂ in both, and no such range is 0.05 eV wide. Within that stretch it comes nearest at 1.58 eV, where ε is −4.2 + 24i along a, −3.8 + 29i along b and 7.5 + 45i along c."]}, "run_times": {"this_property": ["r²SCAN single point with independent-particle optics (4 atoms, 1,024 k-points, 72 bands, k·p interpolation between the k-points): 76 s on 4 vCPUs (AMD EPYC)."]}}